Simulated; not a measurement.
{"formula": "SnO", "space_group": "P4/nmm", "property": "a dopant's or impurity's charge states, levels and formation energy", "of": {"defect": "Zn on Sn's site"}, "series": ["Guests on Sn's site in SnO (P4/nmm)", "Zn on Sn's site in different crystals"], "results": {"r²SCAN+rVV10": {"method": {"name": "r²SCAN+rVV10 supercell at one k-point, searched from several starting structures in PBEsol, corrected for its size, and set against HSE06's band edges, with the energies of the states that are stable or nearly so from a larger supercell of 100 atoms at four k-points", "program": "VASP 6.6.1 for the supercells and the alignment of the band edges, and our DFT code for the host's permittivities, gap in HSE06 and competing phases, with our own scripts for the search, the relaxations and the size correction", "known_error": "As it's run here, against 16 measured levels of s and p elements on a site (12 in Si or Ge), this method was 0.09 eV off on average, or 7% of the gap (34% at worst), where guessing mid-gap is 31% off. That passed our mark. It gave no value for 2 more. For impurities of all sorts it missed our pass mark in Ge, since it lacked over a fifth of the levels and it often mistook the change from one guest to another: 29 levels were 24% of the gap off on average, and mostly too high. The tests of the method as it's run here weren't blind: the calculation, and our rules for which values count, were refined after results on those cases had been seen, though nothing was fitted to them. Formation energies were checked only for 8 interstitial 3d metals in Si, and were 0.43 eV (16%) from measured ones on average, and mostly too low.", "formation_energies": "They are VASP's, all lowered by 0.01 eV, which is our DFT code's difference from it on single points at a charge of 0, each with its own elements. That is because VASP's PAW files here are lighter."}, "values": {"host_band_gap_in_HSE06_eV": 0.27, "stable_charges": [0], "transition_levels": [], "formation_energy_with_fermi_level_at_valence_band_top_eV": {"0": 0.82}, "formation_energy_with_fermi_level_in_mid_gap_eV": 0.82, "growth_for_these_energies": {"favours_the_defect": "most", "chemical_potentials_from_elements_at_0_K_eV": {"Zn": -0.41, "Sn": 0.0}, "in_equilibrium_with": ["the phases into which the crystal would decompose, in its place", "elemental Sn", "solid ZnO from the Materials Project", "solid SnO₂ from the Materials Project"]}}, "bader_charges": {"method": "Bader's partition of r²SCAN+rVV10's density in our DFT code, on VASP's structures and spins, in units of e. They are usually much smaller than formal charges.", "by_the_cell's_charge": {"0": {"guest": 1.24, "atom_that_it_replaces": 1.33, "nearest_neighbours": [{"element": "O", "count": 4, "mean_charge": -1.32, "in_the_perfect_crystal": -1.33}]}}}, "second_code": {"method": "Our DFT code repeated the stable states in r²SCAN+rVV10 as single points on VASP's structures and spins, with its own PAW files and its own energies of the elements. It then searched each for a lower electronic state, with the spin free and the atoms held. The structures, the band edges, any change in a larger supercell and any hydrogen-like estimate are taken from the first calculation, so those aren't checked.", "formation_energy_from_the_elements_in_mid_gap": {"VASP_eV": 0.42, "dft_eV": 0.41, "difference_as_percent": -3.1}, "search_by_charge": {"0": "It found no state more than 0.05 eV lower."}}}, "HSE06": {"method": {"name": "HSE06 supercell at one k-point, with the atoms relaxed from where r²SCAN+rVV10 left them after a search in PBEsol, and corrected for its size, with r²SCAN+rVV10's changes of energy in a larger supercell of 100 atoms at four k-points", "program": "Our DFT code, after the semilocal runs in VASP 6.6.1, with our own scripts for the search, the relaxations and the size correction", "known_error": "As it's run here, against 18 measured levels of s and p elements on a site (13 in Si or Ge), this method was 0.08 eV off on average, or 9% of the gap (36% at worst), and mostly too high, where guessing mid-gap is 32% off. That passed our mark. For impurities of all sorts it missed our pass mark in Ge, since it lacked over a fifth of the levels and it often mistook the change from one guest to another: 30 levels were 24% of the gap off on average, and mostly too high. The tests of the method as it's run here weren't blind: the calculation, and our rules for which values count, were refined after results on those cases had been seen, though nothing was fitted to them."}, "values": {"host_band_gap_eV": 0.33, "stable_charges": [0], "transition_levels": []}}, "DD-RSH-CAM": {"method": {"name": "DD-RSH-CAM supercell at one k-point, with the atoms relaxed from where r²SCAN+rVV10 left them after a search in PBEsol, and corrected for its size, with r²SCAN+rVV10's changes of energy in a larger supercell of 100 atoms at four k-points", "program": "Our DFT code, after the semilocal runs in VASP 6.6.1, with our own scripts for the search, the relaxations and the size correction", "known_error": "As it's run here, against 16 measured levels of s and p elements on a site (13 in Si or Ge), this method was 0.10 eV off on average, or 10% of the gap (42% at worst), and mostly too high, where guessing mid-gap is 31% off. That passed our mark. It gave no value for 2 more. For impurities of all sorts it missed our pass mark in Ge, since it lacked over a fifth of the levels and it often mistook the change from one guest to another: 30 levels were 23% of the gap off on average, and mostly too high. The tests of the method as it's run here weren't blind: the calculation, and our rules for which values count, were refined after results on those cases had been seen, though nothing was fitted to them."}, "values": {"host_band_gap_eV": 0.56, "stable_charges": [0], "transition_levels": []}}}, "formation_energy_from_the_elements_in_mid_gap": {"about": "The guest comes from its element at 0 K, and any atom that it replaces returns to its own, so no compound limits their chemical potentials. The Fermi level is in the middle of HSE06's gap, and each method has its own lowest charge there. The elements have r²SCAN's structures and magnetic orders in each method, but for weak moments and moves worth under 0.05 eV, and any change that r²SCAN found in a larger supercell is added in each. Unless it's noted otherwise, the r²SCAN and rev-vdW-DF2 values are VASP's, shifted by our DFT code's difference from it on single points in r²SCAN. The HSE06 value comes from the same code and supercells as its levels, with no dispersion forces. The rev-vdW-DF2 value comes from single points in VASP on r²SCAN's structures and spins, at each charge within 0.5 eV of the lowest in r²SCAN. HSE06's and rev-vdW-DF2's formation energies haven't been checked against measurements.", "r²SCAN+rVV10": {"program": "VASP, shifted towards our DFT code", "charge": 0, "energy_eV": 0.41}, "HSE06": {"program": "our DFT code", "charge": 0, "energy_eV": 0.13, "by_charge_with_fermi_level_at_valence_band_top_eV": {"0": 0.13}}, "rev-vdW-DF2": {"program": "VASP, shifted towards our DFT code", "charge": 0, "energy_eV": 0.56}, "agreement": {"on_the_sign": "they agree", "spread_eV": 0.43, "spread_as_percent_of_the_mean_size": 117}}, "explaining_quantities": {"about": "These are for the first supercell, and the charges that came out stable, except those whose energy is only an estimate. Each functional relaxes from the last one's structure, and stops once it's predicted to gain under 8 meV more (16 in r²SCAN, after its first step), so distances may be a few hundredths of an Å off its own minimum, or still the last one's. One k-point can split bonds that should be equal, by as much as 6% for a soft centre in a narrow gap, and so a splitting of that size doesn't show a real distortion. A guest's move off its site may be false too. Orbitals are Kohn–Sham ones at the supercell's one k-point, which misses the band edges, and count from that functional's own valence-band top with no correction for the cell's charge, so they aren't transition levels. The nearest atoms needn't all be bonded.", "host_band_edges_on_r²SCAN+rVV10's_structure_with_the_mean_potentials_aligned": {"r²SCAN+rVV10": {"valence_band_top_eV": 0.0, "conduction_band_bottom_eV": 0.03}, "HSE06": {"valence_band_top_eV": -0.16, "conduction_band_bottom_eV": 0.11}}, "host_static_permittivity_in_r²SCAN_principal_values": [12.6, 22.2, 22.2], "r²SCAN+rVV10": {"moments_and_shares": "within VASP's atomic spheres", "nearest_atoms_of_the_replaced_atom_Å": {"O": [2.22, 2.22, 2.22, 2.22]}, "by_charge": {"0": {"no_atom_moved_in_this_functional": true, "nearest_atoms_Å": {"O": [2.01, 2.01, 2.01, 2.02]}, "guest_off_its_site_Å": 0.56, "largest_move_of_a_host_atom_Å": 0.06, "the_cell's_moment_μB": 0, "highest_filled_orbital": {"eV": -0.35, "percent_on_the_guest": 1}, "lowest_empty_orbital": {"eV": 0.84, "percent_on_the_guest": 11}}}}, "HSE06": {"moments_and_shares": "Hirshfeld's and Voronoi's, in our DFT code", "nearest_atoms_of_the_replaced_atom_Å": {"O": [2.21, 2.21, 2.21, 2.21]}, "by_charge": {"0": {"nearest_atoms_Å": {"O": [2.01, 2.01, 2.01, 2.01]}, "guest_off_its_site_Å": 0.57, "largest_move_of_a_host_atom_Å": 0.07, "the_cell's_moment_μB": 0, "highest_filled_orbital": {"eV": -0.39, "percent_on_the_guest": 2}, "lowest_empty_orbital": {"eV": 1.26, "percent_on_the_guest": 13}}}}, "DD-RSH-CAM": {"moments_and_shares": "Hirshfeld's and Voronoi's, in our DFT code", "nearest_atoms_of_the_replaced_atom_Å": {"O": [2.2, 2.2, 2.2, 2.2]}, "by_charge": {"0": {"nearest_atoms_Å": {"O": [2.01, 2.01, 2.01, 2.02]}, "guest_off_its_site_Å": 0.57, "largest_move_of_a_host_atom_Å": 0.07, "the_cell's_moment_μB": 0, "highest_filled_orbital": {"eV": -0.37, "percent_on_the_guest": 2}, "lowest_empty_orbital": {"eV": 1.48, "percent_on_the_guest": 14}}}}}, "structure": {"host": {"relaxed_in": "r²SCAN+rVV10", "relaxed_by": "our DFT code", "origin_choice": 2, "cell": {"a": 3.795, "c": 4.767}, "sites": [["Sn", "2c", 0.25, 0.25, 0.2403], ["O", "2a", 0.75, 0.25, 0]], "starting_structure": "a measured one from the Crystallography Open Database"}, "defect_in_r²SCAN+rVV10": {"supercell_vectors_Å": [[7.589, -3.795, 4.767], [3.795, 7.589, -4.767], [-3.795, 7.589, 4.767]], "the_16_nearest_atoms_from_the_guest_by_charge_Å": {"0": [["O", 0.01, 1.91, -0.64], ["O", 1.91, -0.01, -0.63], ["O", -0.01, -1.91, -0.63], ["O", -1.93, 0.0, -0.6], ["Sn", 1.91, 1.9, -1.76], ["Sn", -1.92, 1.9, -1.75], ["Sn", 1.9, -1.91, -1.75], ["Sn", -1.93, -1.9, -1.73], ["Sn", -0.01, -3.76, 0.55], ["Sn", 0.01, 3.77, 0.54], ["Sn", 3.77, 0.0, 0.55], ["Sn", -3.79, 0.02, 0.57], ["Sn", 1.85, 1.85, 3.01], ["Sn", 1.86, -1.87, 3.04], ["Sn", -1.9, -1.87, 3.03], ["Sn", -1.91, 1.88, 3.04]]}}}, "notes": {"on all the methods": ["Charges from +2 to −2 were calculated, in a supercell of 48 atoms whose images lie 9.7 Å apart. There, at one mean-value k-point, away from Γ, VASP relaxed 21 defect structures with PBEsol, and then, with r²SCAN+rVV10, the best at each charge that the defect held. A relaxation stops, often at its first step in the second functional, once it is predicted to gain under 4 meV more in the first or 8 meV in the second (16 after its first step), and that gain is counted. One that runs out of steps may have up to 50 meV left. The size correction (after Kumagai and Oba) uses a static permittivity of 13 to 22 by axis. That permittivity may not be converged. Of the structures in PBEsol, 8 began from random distortions, at charges of 0 and −1. Where PBEsol left other forms near the best there, the lowest few were relaxed in r²SCAN+rVV10 too. That stage found no clearly lower state that is counted.", "An electron that might trap itself beside it wasn't sought.", "Only the nearest neighbours are listed, so longer bonds may be left out.", "Every value leaves out spin–orbit coupling.", "The host was relaxed with its symmetry kept. On a coarser k-mesh that both codes took, VASP's gap with the supercell's PAW files differs from our DFT code's in HSE06 by +0.017 eV (+6.2%), and in DD-RSH-CAM by +0.030 eV (+8.4%).", "DD-RSH-CAM's share of exact exchange comes from the electronic permittivity in r²SCAN, and wasn't made self-consistent. Fitted to the screening in the random-phase approximation on r²SCAN's bands, its inverse range is 1.30 Å⁻¹.", "The search can still miss a lower structure. In 91 settled defects of a random sample, twelve further random starting structures at each charge that they held lowered the least energy at some Fermi level by over 0.1 eV in 11, in r²SCAN's first supercell. The median of those falls was 0.4 eV (17% of the gap), and the largest 1.9 eV. Counting unstable charges too, 27 of 424 states fell by over 0.1 eV. This record's values include no such further random structures.", "To scale any error here, 0.1 eV is 37% of this crystal's gap in HSE06. The tests and other runs of ours that the methods' notes cite mostly used earlier builds of the programs."], "on r²SCAN+rVV10": ["Aligned by the mean electrostatic potential, HSE06's valence-band top lies 0.16 eV below r²SCAN+rVV10's, and its conduction-band bottom 0.08 eV above r²SCAN+rVV10's, whose gap is 0.03 eV with the supercell's settings. Since its bands meet or nearly do, r²SCAN+rVV10's edges needn't be the same states as HSE06's, so whatever rests on them is rough. Unless it is said below, a deep level stays put while those edges move, so its depth changes by that edge's shift.", "With r²SCAN+rVV10, VASP also relaxed the states that are stable or nearly so in a larger supercell, of 100 atoms whose images lie 12.3 Å apart, and corrected them likewise. That changed their energies by +0.06 eV at 0. In that cell they and the perfect crystal were last relaxed with four k-points in place of one, which by itself changed their energies by up to 0.02 eV. The results include those changes, while the structures are the first cell's. Any other charge takes the change of the nearest one that was repeated. Counting from the valence-band top, the first cell alone gave no level in the gap.", "The defect is neutral at every Fermi level, with no level in the gap. No negative state was found to be stable in the gap (though the crossing (0/−1) lies only 0.49 eV inside the conduction band).", "At a charge of 0, it has 4 O at 2.01 Å, where Sn had 4 O at 2.22 Å, and lies 0.6 Å off the site.", "These energies put the crystal 40 meV per atom above its competing phases of other formulas, so it is taken as level with them, which narrows the chemical potentials' range or fixes them.", "With the Fermi level at the valence-band top, the formation energy is 2.48 eV at a charge of −2. By these runs that charge is never stable, and in a larger cell the defect may not keep it.", "O₂ is taken as no richer than at 1000 K and 1 bar, and all else is at 0 K.", "The chemical potentials rest on energies at 0 K in r²SCAN+rVV10, by our DFT code, of the elements, the host and any competing phases, each relaxed within its symmetry and searched for lower magnetic states in small cells. Those phases were picked from lists of known and predicted crystals by earlier calculations and learned potentials' estimates, so one may have been missed. Unmeasured cells that seem to be only the host with a little of the guest weren't counted."], "on HSE06": ["Our DFT code then relaxed the perfect cell and three of the defect's structures in HSE06, on the same lattice but without dispersion forces. The perfect cell's atoms moved by up to 0.01 Å, which gained 0.05 eV, and the defect's structures were given the same moves beforehand. The valence-band top and the gap of 0.33 eV are HSE06's by our DFT code for the crystal's own cell, whose atoms were relaxed likewise, but on a k-mesh and with its symmetry kept. That widened the gap by 0.06 eV.", "At each structure's end our DFT code searched for a lower electronic state, with the net spin free. The atoms were held in that search, so it can miss a state that is lower only once they have moved. For the states that count it found none more than 0.03 eV lower.", "With r²SCAN+rVV10, VASP also relaxed the states that are stable or nearly so in a larger supercell, of 100 atoms whose images lie 12.3 Å apart, and corrected them likewise. That changed their energies by +0.06 eV at 0. In that cell they and the perfect crystal were last relaxed with four k-points in place of one, which by itself changed their energies by up to 0.02 eV. HSE06 wasn't run in that cell, and its energies at those charges are given the same changes. Any other charge takes the change of the nearest one that was repeated.", "The defect is neutral at every Fermi level, with no level found in the gap. No positive state was found to be stable in the gap. No negative state was found to be stable in the gap.", "Counting from the valence-band top, the study from r²SCAN+rVV10's energies, in HSE06's gap of 0.27 eV on r²SCAN's structure, has no level in the gap.", "At a charge of 0, it has 4 O at 2.01 Å, where Sn had 4 O at 2.21 Å, and lies 0.6 Å off the site.", "The defect's own relaxation in HSE06 gained 0.00 eV at 0, 0.01 eV at −1 and 0.03 eV at −2."], "on DD-RSH-CAM": ["Our DFT code then relaxed the perfect cell and three of the defect's structures in DD-RSH-CAM, on the same lattice but without dispersion forces. The perfect cell's atoms moved by up to 0.03 Å, which gained 0.26 eV, and the defect's structures were given the same moves beforehand. The valence-band top and the gap of 0.56 eV are DD-RSH-CAM's by our DFT code for the crystal's own cell, whose atoms were relaxed likewise, but on a k-mesh and with its symmetry kept. That widened the gap by 0.20 eV. DD-RSH-CAM's share of exact exchange falls from 100% at short range to 13% at long range, which is the inverse of the crystal's electronic permittivity, and is half way between at 0.4 Å.", "At each structure's end our DFT code searched for a lower electronic state, with the net spin free. The atoms were held in that search, so it can miss a state that is lower only once they have moved. For the states that count it found none more than 0.03 eV lower.", "With r²SCAN+rVV10, VASP also relaxed the states that are stable or nearly so in a larger supercell, of 100 atoms whose images lie 12.3 Å apart, and corrected them likewise. That changed their energies by +0.06 eV at 0. In that cell they and the perfect crystal were last relaxed with four k-points in place of one, which by itself changed their energies by up to 0.02 eV. DD-RSH-CAM wasn't run in that cell, and its energies at those charges are given the same changes. Any other charge takes the change of the nearest one that was repeated.", "The defect is neutral at every Fermi level, with no level found in the gap. No positive state was found to be stable in the gap. No negative state was found to be stable in the gap (though the crossing (0/−1) lies only 0.42 eV inside the conduction band).", "Counting from the valence-band top, the study from r²SCAN+rVV10's energies, in HSE06's gap of 0.3 eV, has no level in the gap.", "At a charge of 0, it has 4 O at 2.01 Å, where Sn had 4 O at 2.20 Å, and lies 0.6 Å off the site.", "The defect's own relaxation in DD-RSH-CAM gained 0.01 eV at 0, 0.01 eV at −1 and 0.03 eV at −2.", "In our tests on oxides of Zn, Cd or main-group metals, DD-RSH-CAM's gap was usually wider than the measured one, in nine of them by 0.7 eV on average. So this gap may be too wide, and levels may lie nearer one edge or both than is given."]}, "run_times": ["HSE06 single point, with a search for lower states, in our DFT code (48 atoms): 15 s on one H200.", "HSE06 relaxation, with a search for lower states, in our DFT code (48 atoms): 11 s on one H100.", "HSE06 band edges of the host in our DFT code (4 atoms): 5 s on 16 vCPUs (AMD EPYC).", "HSE06 relaxation of the host's own cell in our DFT code (4 atoms): 30 s on 8 vCPUs (Intel Xeon).", "HSE06 band edges of the host in our DFT code (4 atoms): 15 s on 8 vCPUs (AMD EPYC).", "HSE06 relaxation, with a search for lower states, in our DFT code, 3 runs (48 atoms): 246 to 406 s each on 8 vCPUs (Intel Xeon).", "DD-RSH-CAM single point, with a search for lower states, in our DFT code (48 atoms): 27 s on one H200.", "DD-RSH-CAM relaxation, with a search for lower states, in our DFT code (48 atoms): 12 s on one H200.", "DD-RSH-CAM band edges of the host in our DFT code (4 atoms): 12 s on 16 vCPUs (AMD EPYC).", "DD-RSH-CAM relaxation of the host's own cell in our DFT code (4 atoms): 20 s on 8 vCPUs (AMD EPYC).", "DD-RSH-CAM band edges of the host in our DFT code (4 atoms): 45 s on 8 vCPUs (Intel Xeon).", "DD-RSH-CAM relaxation, with a search for lower states, in our DFT code, 3 runs (48 atoms): 370 to 778 s each on 8 vCPUs (AMD EPYC, Intel Xeon).", "HSE06 single point of a reference in our DFT code, 2 runs (2 atoms): 22 to 28 s each on 8 vCPUs (AMD EPYC).", "r²SCAN+rVV10 single point, with a search for lower states, in our DFT code, 2 runs (48 atoms): 29 to 38 s each on 8 vCPUs (AMD EPYC).", "r²SCAN+rVV10 single point of a reference in our DFT code, 2 runs (2 atoms): 4 to 6 s each on 8 vCPUs (AMD EPYC, Intel Xeon)."]}